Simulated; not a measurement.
{"formula": "BaTeO4", "space_group": "I4_1/a", "property": "Bader charges", "method": {"name": "r²SCAN, with Bader's analysis of the density", "program": "our DFT code", "known_error": "In our tests on over 100 crystals, our DFT code's and VASP's mean charges of an element differed by 0.01 e in the median, and by about 0.3 e at most, in perchlorates, where our DFT code's match a calculation with all the electrons."}, "notes": ["A Bader charge is not an oxidation state: in a salt it's usually smaller, and in an alloy it also counts how the atoms share the space.", "Our own script averages the atoms' charges, and gives any maximum of the density on a bond between two like atoms of a non-metal or metalloid to those atoms.", "The values leave out spin–orbit coupling.", "The remaining notes are on the crystal's structure and ground state.", "The gap in r²SCAN is typically 20 to 30% too narrow, by our tests."], "structure": {"origin_choice": 2, "cell": {"a": 5.698, "c": 12.598}, "sites": [["Ba", "4a", 0, 0.25, 0.125], ["Te", "4b", 0, 0.25, 0.625], ["O", "16f", 0.1354, 0.0192, 0.7044]], "relaxed_in": "r²SCAN", "starting_structure": "a calculated one from the Open Quantum Materials Database"}, "values": {"mean_charges_e": {"Ba": 1.69, "Te": 3.21, "O": -1.23}, "mean_basin_volumes_Å3": {"Ba": 23.9, "Te": 11.6, "O": 16.7}}, "ground_state": {"method": "r²SCAN", "program": "our DFT code", "energy_above_hull_meV_per_atom": 56, "magnetic_order": "none"}, "notes_on_the_results": {"notes": ["The remaining notes are on the crystal's structure and ground state.", "The crystal lies 56 meV per atom above another structure of this formula, one from the Materials Project in space group Pbcn."]}, "run_times": {"this_property": ["Our DFT code, r²SCAN single point with Bader charges (12 atoms, 200 k-points): 19 s on 4 vCPUs (Intel Xeon)."]}}